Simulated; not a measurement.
{"formula": "CoMnGaSe4", "space_group": "P4_122", "property": "relaxed structure and formation energy", "method": {"name": "r²SCAN", "program": "dft", "known_error": "On magnetic metals in our tests, it missed measured formation enthalpies by 0.08 eV per atom and volumes by 2% on average. Its competing phases and elements may have used any of our builds. Put on one zero, their energies agreed within 0.13 meV per atom in nine of ten, but about one magnetic run in fifty ended in another state."}, "notes": ["A learned potential took the relaxation's first steps, and DFT finished it. No distortion of lower symmetry was looked for, except any that an order of spins or orbitals brings, so the crystal may be unstable against one.", "The hull is built from a list of measured and predicted phases of these elements, in the same method. Most of those were relaxed by a learned potential and then loosely by DFT, which in a few left the potential's cell as it was.", "In our tests the cohesive energies of 22 transition metals missed by 0.4 eV per atom on average, and a compound carries its elements' errors in proportion.", "A label such as Se1 counts that element's sites, in the structure's order.", "Our list of phases has no other structure of this formula, so none was compared.", "r²SCAN can give a metal moments that are too large, or that the real one lacks, and can choose the wrong order."], "caution": "Some of these results are doubtful; see the notes after them.", "structure": {"cell": {"a": 7.467, "c": 10.321}, "sites": [["Co", "4a", 0, 0.2434, 0], ["Mn", "4b", 0.5, 0.255, 0], ["Ga", "4c", 0.2404, 0.2404, 0.375], ["Se", "8d", 0.0243, 0.2365, 0.7666], ["Se", "8d", 0.2338, 0.4791, 1.0025]], "relaxed_in": "r²SCAN", "before_relaxation": {"source": "a calculated one from the Open Quantum Materials Database", "space_group": "P4_122", "cell": {"a": 7.455, "c": 10.445}, "sites": [["Co", "4a", 0, 0.2456, 0], ["Mn", "4b", 0.5, 0.2524, 0], ["Ga", "4c", 0.2408, 0.2408, 0.375], ["Se", "8d", 0.0278, 0.2368, 0.7698], ["Se", "8d", 0.2356, 0.4746, 0.9964]]}}, "values": {"formation_energy_eV_per_atom": -0.582, "energy_above_hull_meV_per_atom": 67, "cohesive_energy_eV_per_atom": 3.57, "band_gap_eV": 0.0, "states_at_fermi_level_per_eV_per_atom": 0.14, "unenhanced_sommerfeld_coefficient_mJ_per_K2_per_mol_of_atoms": 0.34, "density_g_per_cm3": 5.76, "volume_Å3_per_atom": 20.55, "magnetic_order": "ferromagnetic", "kind_of_order_is_decided_in_this_method": true, "net_moment_μB_per_formula_unit": 5.0, "dimensions_of_bonding": 3, "is_polar": false, "nearest_neighbours_Å": {"Co–Se": 2.41, "Ga–Se": 2.45, "Mn–Se": 2.6}, "neighbours": {"Co": "6 Se (2 at 2.41, 2 at 2.42 and 2 at 2.48 Å) [CoSe₆ octahedron, angles 82 to 96°]", "Mn": "6 Se (2 at 2.60 and 4 at 2.62 Å) [MnSe₆ octahedron, angles 81 to 100°]", "Ga": "4 Se (2 at 2.45 and 2 at 2.46 Å) [GaSe₄ tetrahedron]", "Se1": "2 Co at 2.41 and 2.42 Å, 1 Ga at 2.46 Å and 1 Mn at 2.62 Å", "Se2": "1 Ga at 2.45 Å, 1 Co at 2.48 Å and 2 Mn at 2.60 and 2.62 Å"}, "shortest_distances_of_other_pairs_Å": {"Co–Co": 3.64, "Mn–Mn": 3.65, "Co–Mn": 3.73}, "lowest_mixture_of_other_formulas": [{"formula": "MnGa2Se4", "space_group": "I-4", "share_of_atoms": 0.5, "formation_energy_eV_per_atom": -0.787, "structure_is_from": "the Materials Project"}, {"formula": "Co3Se4", "space_group": "Fd-3m", "share_of_atoms": 0.25, "formation_energy_eV_per_atom": -0.339, "structure_is_from": "the Materials Project"}, {"formula": "MnSe", "space_group": "F-43m", "share_of_atoms": 0.143, "formation_energy_eV_per_atom": -0.94, "structure_is_from": "the Materials Project"}, {"formula": "CoSe2", "space_group": "Pnnm", "share_of_atoms": 0.107, "formation_energy_eV_per_atom": -0.335, "structure_is_from": "the Materials Project"}], "energy_above_that_mixture_meV_per_atom": 67}, "notes_on_the_results": {"notes": ["The states at the Fermi level are averaged over about 0.1 eV. Its bands overlap so little that this average may be what gives it most of them, so they and the Sommerfeld coefficient are only rough.", "Through its 6 Se, Co shares edges with 2 Co and 4 Mn, and corners with 6 Ga. Through its 6 Se, Mn shares edges with 4 Co and 2 Mn, and corners with 6 Ga. Through its 4 Se, Ga shares corners with 6 Co and 6 Mn.", "The formation energy is relative to ferromagnetic fcc Co (lower in r²SCAN than its usual form), antiferromagnetic δ-Mn (lower in r²SCAN than its usual form), α-Ga and trigonal Se.", "The MnSe in the mixture lies 40 meV per atom below its usual form, which is in space group Fm-3m (COD 1541251).", "It has no gap, as the valence and conduction bands overlap, by at least 0.18 eV.", "Its bands, in r²SCAN, touch or overlap only slightly, and that functional can close a real gap."]}, "run_times": {"relaxation_and_ground_state": ["The learned potential PET-OMat, first guess at the structure, which DFT may not use (28 atoms): 12 s on 4 vCPUs (AMD EPYC).", "r²SCAN single point (28 atoms, 3×3×3 k-mesh, spin-polarised): 1.7 min on 4 vCPUs (Intel Xeon).", "r²SCAN single point, 23 runs (spin-polarised): from 35 s (28 atoms, 72 k-points, light settings) to 4.5 min (56 atoms, 48 k-points, light settings) on 16 vCPUs, summing to 44 min.", "r²SCAN relaxation, 4 runs (28 atoms, 64 k-points, spin-polarised): from 2.3 min (6 steps) to 5.5 min (7 steps) on 16 vCPUs (Intel Xeon), summing to 14 min.", "r²SCAN single point (56 atoms, 54 k-points, spin-polarised, light settings): 44 min on 16 vCPUs (Intel Xeon).", "r²SCAN single point with band energies, 4 runs (28 atoms, 150 k-points, spin-polarised): from 58 s (bands at 25 k-points) to 2.1 min (bands at 66 k-points) on 16 vCPUs, summing to 6.2 min.", "Together these used 29 vCPU-hours."]}}